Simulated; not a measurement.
{"material": "HfO2 with Al on 6.25% of the cation sites and compensating vacancies on 1.56% of the O sites, with the dopants filling adjacent cation planes in turn, normal to the polar phase's c axis, stress-free", "series": ["HfO2 with 2 Al on cation sites and 1 anion vacancy, in a cell of 32 formula units, stress-free: the dopants' arrangement changes", "HfO2 with 2 X on cation sites and 1 anion vacancy, in a cell of 32 formula units, with the dopants filling adjacent cation planes in turn, normal to the polar phase's c axis, stress-free: the element X changes", "HfO2 with 2n Al on cation sites and n anion vacancies, in a cell of 32 formula units, with the dopants filling adjacent cation planes in turn, normal to the polar phase's c axis, stress-free: the number n changes"], "method": "Plane-wave PAW DFT in our DFT code, with static nuclei, in a neutral periodic cell of 32 formula units, Hf30Al2O63. Structures were searched with the learned potential PET-MAD, which also proposed the steps, and relaxed on r²SCAN+rVV10's forces at the k-point (¼, ¼, ¼). Values in r²SCAN, PBEsol and LDA are each relaxed again in that functional, on its own lattice, and HSE06's are single points on the r²SCAN+rVV10 structures. Energies, gaps and charges are taken on four k-points that include Γ, after a search for lower electronic states, which also tries spin in the main method, and in the others if the gap is narrow. A gap is between the last filled and the first empty level there, a defect's included. The smooth cutoff is centred at 570 eV, or 510 eV in HSE06. The cell's edges are free and its angles held. The polar phase's long axis is a, its polar and spacer layers alternate along b, and its polar axis is c. Space groups are those of the pure oxides. The starting state was tested for a plateau by relaxing its atoms further, towards 0.001 eV/Å, and then its cell if they moved, and any fall of over 0.5 meV per formula unit was kept. The reversed states and any minimum on a route weren't tested so. Coordinations are Hoppe's effective ones, with their weighted bond lengths. The dopants' and vacancies' sites aren't searched again in the reversed state, so it can differ in energy. Uniform reversal is a climbing elastic band on which the rows of anions along c are held in step, as is the ions' net shift along a and b. The atoms are otherwise free. A barrier is its top over the starting state. That top wasn't tested for a second unstable direction, so a lower way may lie beside it. The polarisation is half the charge that a reversal moves along c, by Berry phases. Those phases, and the images' and the reversed state's energies, are at (¼, ¼, ¼). The steepest slope is the field along c at which the band's own path would run downhill throughout. Nothing is relaxed in a field, so it only estimates the intrinsic coercive field. Real films switch by nuclei and moving walls, at lower fields. The free path holds no atoms, and its barrier depends on the cell's size. It was searched with PET-MAD, on which its way between the saddles rests. The other methods have only the saddle that is highest in the main one.", "known_errors": ["The checks against measurements give mean differences, for r²SCAN+rVV10 unless another method is named. Our marks were set beforehand. A value's is in brackets, and changes between compositions or stresses have to be within 50% of their size, with 80% going the right way.", "The polarisation by the tetragonal route, against spontaneous ones inferred from Y-doped HfO2 films: 12% off on 3 values (mark 20%). This met our marks.", "That polarisation, against √3 times the remanent one of (111) HfO2 films with Ce, Y or Zr: 2.1 times as large on 5 values (mark 20%); the changes are 46% off; 2 of 2 go the right way. This missed our marks. A remanent value counts only the part of a film that is polar and switches.", "The steepest slope of a uniform reversal's energy against its polarisation, on the route where it's least, against the coercive fields along c of (111) HfO2 films with Ce, Y or Zr: 7.7 times as large on 5 values (mark 50%). This missed our marks. Films switch by nuclei and moving walls.", "Barriers have no measured values. Other dopants weren't checked, nor the effects of vacancies or strain.", "VASP's r²SCAN+rVV10 differs by 4% on 22 barriers (of 74 meV per formula unit on average).", "In undoped crystals, on 24 barriers (of 106 meV per formula unit on average), the differences from the RPA are 5% for r²SCAN+rVV10, 7% for r²SCAN, 5% for PBEsol, 9% for LDA and 12% for HSE06.", "The free path is searched twice, the second time harder, and the lower sound one is kept. ", "Our DFT code warns that the Berry phases' mesh is coarse, but 2×2×4 k-points changed 15 polarisations by 0.3% at most.", "Another quasi-random arrangement of the dopants changed 48 uniform barriers by 11% on average, and 37 meV per formula unit at most."], "starting_state": {"r²SCAN+rVV10": {"a_b_c_A": [5.221, 5.005, 5.034], "volume_per_cation_site_A3": 32.88, "by_element": {"Al": {"coordination": 4.7, "bond_A": 1.881, "bader_charge_e": 2.58}, "Hf": {"coordination": 6.7, "bond_A": 2.126, "bader_charge_e": 2.73}, "O": {"coordination": 3.3, "bond_A": 2.106, "bader_charge_e": -1.38}}, "mean_anion_shifts_from_fluorite_A": {"tetragonal_along_a": 0.354, "polar_along_c": 0.256, "antipolar_along_c": 0.26}}, "gap_eV": {"r²SCAN+rVV10": 4.67, "HSE06": 5.86}}, "uniform_reversal": {"by the tetragonal structure": {"motion": "The threefold oxygens go back through their fluorite sites, and the same layers end polar.", "barrier_meV_per_formula_unit": {"r²SCAN+rVV10": 68.9, "r²SCAN": 65.0, "PBEsol": 67.6, "LDA": 72.8, "HSE06": 63.0}, "polarisation_uC_per_cm2": {"r²SCAN+rVV10": 46.6, "r²SCAN": 44.2, "PBEsol": 47.4, "LDA": 51.0}, "steepest_slope_as_a_field_there_and_back_MV_per_cm": {"r²SCAN+rVV10": [15.5, 9.0], "r²SCAN": [15.1, 8.3], "PBEsol": [15.2, 9.1], "LDA": [16.4, 10.0]}, "reversed_state's_energy_meV_per_formula_unit": {"r²SCAN+rVV10": 44.0, "r²SCAN": 42.2, "PBEsol": 40.9, "LDA": 42.7}, "r²SCAN+rVV10": {"tetragonal_minimum": "a distorted one, in which only 42% of the Hf and Zr that could have eight bonds keep them", "anions'_mean_travel_against_the_cations_A": 0.501, "effective_charge_of_an_anion_over_that_travel_e": -1.94, "images": {"charge_switched_uC_per_cm2": [0.0, 6.6, 15.4, 24.8, 30.1, 35.5, 40.5, 50.3, 61.8, 72.1, 78.8, 86.2, 93.1], "energy_meV_per_formula_unit": [0.0, 38.8, 50.3, 46.7, 38.1, 31.9, 41.0, 58.9, 68.9, 64.5, 51.8, 44.0], "largest_force_left_eV_per_A": 0.03}}, "top": {"r²SCAN+rVV10": {"a_b_c_A": [5.212, 5.044, 5.042], "volume_per_cation_site_A3": 33.14, "by_element": {"Al": {"coordination": 4.0, "bond_A": 1.806, "bader_charge_e": 2.58}, "Hf": {"coordination": 6.2, "bond_A": 2.115, "bader_charge_e": 2.73}, "O": {"coordination": 3.0, "bond_A": 2.087, "bader_charge_e": -1.38}}, "mean_anion_shifts_from_fluorite_A": {"tetragonal_along_a": 0.326, "polar_along_c": -0.125, "antipolar_along_c": -0.087}}, "gap_eV": {"r²SCAN+rVV10": 4.61, "HSE06": 5.79}}}, "with the layers changing roles": {"motion": "The spacer layers turn polar as the polar ones turn into spacers. Halfway is the Pbcn structure, or the tetragonal one where the antipolar shift vanishes.", "barrier_meV_per_formula_unit": {"r²SCAN+rVV10": 76.4, "r²SCAN": 53.2, "PBEsol": 76.4, "LDA": 116.1, "HSE06": 41.4}, "HSE06_along_the_band": {"about": "The r²SCAN+rVV10 top is image 9, where the start is 0. HSE06 was run on each inner image whose r²SCAN+rVV10 energy over the start is positive and exceeds 80% of HSE06's at that top, and its highest counts as its top. Its own path wasn't relaxed.", "energy_by_image_meV_per_formula_unit": {"2": 21.7, "3": 31.7, "4": 27.7, "5": 10.4, "6": -4.4, "7": 8.2, "8": 26.0, "9": 39.1, "10": 41.4, "11": 27.6}}, "another_way": "In r²SCAN+rVV10 this band keeps an antipolar shift halfway, as the Pbcn structure does. A second band to the same state, begun by the tetragonal structure, has a barrier of 66.5 meV per formula unit. So this route's other values aren't for the lowest way to that state. It's also under the other routes' barriers to reversal.", "polarisation_uC_per_cm2": {"r²SCAN+rVV10": 47.3, "r²SCAN": 44.8, "PBEsol": 47.9, "LDA": 50.9}, "steepest_slope_as_a_field_there_and_back_MV_per_cm": {"r²SCAN+rVV10": [14.1, 10.9], "r²SCAN": [15.3, 14.7], "PBEsol": [13.7, 10.3], "LDA": [18.9, 14.7]}, "reversed_state's_energy_meV_per_formula_unit": {"r²SCAN+rVV10": 25.4, "r²SCAN": 23.9, "PBEsol": 26.5, "LDA": 29.5}, "antipolar_shift_near_halfway_A": {"r²SCAN+rVV10": 0.39, "r²SCAN": 0.39, "PBEsol": 0.39, "LDA": 0.36}, "r²SCAN+rVV10": {"anions'_mean_travel_against_the_cations_A": 0.511, "effective_charge_of_an_anion_over_that_travel_e": -1.93, "images": {"charge_switched_uC_per_cm2": [0.0, 10.0, 20.0, 29.2, 36.8, 43.3, 47.5, 51.4, 56.0, 61.4, 72.7, 84.6, 94.7], "energy_meV_per_formula_unit": [0.0, 13.3, 41.2, 62.7, 69.3, 62.9, 56.3, 61.9, 71.9, 76.5, 64.1, 37.9, 25.4], "largest_force_left_eV_per_A": 0.04}}, "top": {"r²SCAN+rVV10": {"a_b_c_A": [5.484, 4.973, 5.096], "volume_per_cation_site_A3": 34.74, "by_element": {"Al": {"coordination": 4.7, "bond_A": 1.864, "bader_charge_e": 2.58}, "Hf": {"coordination": 5.8, "bond_A": 2.084, "bader_charge_e": 2.73}, "O": {"coordination": 2.9, "bond_A": 2.067, "bader_charge_e": -1.38}}, "mean_anion_shifts_from_fluorite_A": {"tetragonal_along_a": 0.484, "polar_along_c": -0.084, "antipolar_along_c": 0.311}}, "gap_eV": {"r²SCAN+rVV10": 4.47, "HSE06": 5.66}}}, "across the cation planes": {"motion": "The threefold oxygens go on through a plane of cations, by the Pbcm structure. That moves charge the opposite way to the other two routes.", "barrier_meV_per_formula_unit": {"r²SCAN+rVV10": 137.3, "r²SCAN": 150.3, "PBEsol": 139.5, "LDA": 135.4, "HSE06": 165.3}, "polarisation_uC_per_cm2": {"r²SCAN+rVV10": 70.2, "r²SCAN": 71.8, "PBEsol": 69.6, "LDA": 69.0}, "steepest_slope_as_a_field_there_and_back_MV_per_cm": {"r²SCAN+rVV10": [14.0, 14.0], "r²SCAN": [14.5, 14.5], "PBEsol": [14.5, 14.5], "LDA": [15.3, 15.3]}, "reversed_state's_energy_meV_per_formula_unit": {"r²SCAN+rVV10": -0.1, "r²SCAN": -0.1, "PBEsol": -0.1, "LDA": -0.1}, "r²SCAN+rVV10": {"anions'_mean_travel_against_the_cations_A": 0.726, "effective_charge_of_an_anion_over_that_travel_e": -2.02, "images": {"charge_switched_uC_per_cm2": [0.0, 7.1, 17.6, 31.6, 49.1, 70.2, 91.1, 108.7, 122.7, 133.2, 140.4], "energy_meV_per_formula_unit": [0.0, 10.8, 36.8, 76.6, 117.7, 137.1, 117.8, 76.8, 36.9, 10.8, -0.1], "largest_force_left_eV_per_A": 0.04}}, "top": {"r²SCAN+rVV10": {"a_b_c_A": [5.222, 4.94, 4.979], "volume_per_cation_site_A3": 32.11, "by_element": {"Al": {"coordination": 4.9, "bond_A": 1.872, "bader_charge_e": 2.59}, "Hf": {"coordination": 6.2, "bond_A": 2.114, "bader_charge_e": 2.72}, "O": {"coordination": 3.0, "bond_A": 2.084, "bader_charge_e": -1.38}}, "mean_anion_shifts_from_fluorite_A": {"tetragonal_along_a": 0.355, "polar_along_c": 0.612, "antipolar_along_c": 0.612}}, "gap_eV": {"r²SCAN+rVV10": 4.48, "HSE06": 5.54}}}}, "easiest_uniform_route": {"r²SCAN+rVV10": "with the layers changing roles", "r²SCAN": "with the layers changing roles", "note": "r²SCAN+rVV10 counts the second band with the layers changing roles. The other methods have only the first bands."}, "lowest_free_path_found": {"search": "PET-MAD relaxed 14 paths, towards 3 reversed states. The one that was kept, by its r²SCAN+rVV10 top, began as the route by the tetragonal structure, taken as a moving front. It has 3 high summits in PET-MAD, of which r²SCAN+rVV10 refined 1. No path began from the second, lower band with the layers changing roles, which might have led to a lower one.", "barrier_meV_per_formula_unit": {"r²SCAN+rVV10": 55.5, "r²SCAN": 53.4, "PBEsol": 51.1}, "r²SCAN+rVV10": {"barrier_eV_per_cell": 1.78, "barrier_over_the_lowest_uniform_one": 0.83, "rows_of_oxygen_at_the_top": {"under a fifth of the way": 0, "on their way": 6, "over four fifths of the way": 2}}, "top": {"r²SCAN+rVV10": {"a_b_c_A": [5.198, 5.036, 5.045], "volume_per_cation_site_A3": 33.01, "by_element": {"Al": {"coordination": 4.0, "bond_A": 1.815, "bader_charge_e": 2.58}, "Hf": {"coordination": 6.4, "bond_A": 2.122, "bader_charge_e": 2.73}, "O": {"coordination": 3.1, "bond_A": 2.095, "bader_charge_e": -1.38}}, "mean_anion_shifts_from_fluorite_A": {"tetragonal_along_a": 0.315, "polar_along_c": -0.103, "antipolar_along_c": -0.092}}, "gap_eV": {"r²SCAN+rVV10": 4.72, "HSE06": 5.9}}}, "changes": {"from": "HfO2 with Al on 6.25% of the cation sites and compensating vacancies on 1.56% of the O sites, stress-free", "the barrier to uniform reversal by the tetragonal structure, in meV per formula unit": {"r²SCAN+rVV10": 8.8, "r²SCAN": 9.2, "PBEsol": 11.5, "LDA": 12.8, "HSE06": 8.6, "methods_agree_on_the_sign": "yes"}, "the barrier to uniform reversal with the layers changing roles, in meV per formula unit": {"r²SCAN+rVV10": 1.1, "r²SCAN": 0.9, "PBEsol": 1.0, "HSE06": -1.5, "methods_agree_on_the_sign": "too close to tell among these, but there is no value in LDA", "note": "The other case's record lists a doubt on this."}, "the barrier to uniform reversal across the cation planes, in meV per formula unit": {"r²SCAN+rVV10": -17.3, "r²SCAN": -18.3, "PBEsol": -13.7, "LDA": -12.3, "HSE06": -18.4, "methods_agree_on_the_sign": "yes"}, "the barrier on the lowest free path found, in meV per formula unit": {"methods_agree_on_the_sign": "yes", "note": "In the other case the free path's top may not be its true saddle. The two paths lead to different reversed states, by different routes, which the methods can rank differently."}, "the polarisation that reverses by the tetragonal structure, in μC/cm²": {"r²SCAN+rVV10": 2.1, "r²SCAN": 2.3, "PBEsol": 2.0, "LDA": 2.7, "methods_agree_on_the_sign": "yes"}, "the polarisation that reverses across the cation planes, in μC/cm²": {"r²SCAN+rVV10": -2.2, "r²SCAN": -2.1, "PBEsol": -1.8, "LDA": -1.7, "methods_agree_on_the_sign": "yes"}}, "r²SCAN+rVV10_structure_at_the_top_by_the_tetragonal_structure": {"cell_A": [[10.424, 0.0, 0.0], [0.0, 10.088, 0.0], [0.0, 0.0, 10.084]], "fractional_positions": {"Al": "0.0383 0.0326 0.0522; 0.7442 0.7496 0.0251", "Hf": "0.9968 0.0043 0.5204; 0.9986 0.2460 0.2648; 0.0012 0.2369 0.7743; 0.9841 0.5050 0.0273; 0.9800 0.4986 0.5176; 0.0029 0.7581 0.2620; 0.0182 0.7350 0.7699; 0.2597 0.0107 0.2822; 0.2549 0.0050 0.7798; 0.2523 0.2634 0.0256; 0.2338 0.2535 0.5268; 0.2491 0.5080 0.2786; 0.2565 0.5022 0.7813; 0.2474 0.7528 0.0243; 0.2387 0.7486 0.5238; 0.4884 0.0090 0.0323; 0.4855 0.0100 0.5316; 0.5129 0.2517 0.2812; 0.5061 0.2522 0.7764; 0.4987 0.5141 0.0268; 0.4902 0.5063 0.5207; 0.5078 0.7521 0.2777; 0.5078 0.7453 0.7737; 0.7504 0.9836 0.2624; 0.7365 0.0036 0.7714; 0.7448 0.2385 0.0172; 0.7433 0.2408 0.5163; 0.7502 0.5044 0.2683; 0.7571 0.5078 0.7753; 0.7555 0.7562 0.5358", "O": "0.1558 0.1270 0.1451; 0.1006 0.1180 0.3907; 0.1422 0.1129 0.6458; 0.0904 0.0953 0.8960; 0.0903 0.3641 0.1171; 0.1559 0.3602 0.3697; 0.0724 0.3507 0.6158; 0.1660 0.3408 0.8592; 0.1507 0.6354 0.1538; 0.0959 0.6227 0.4038; 0.1455 0.6188 0.6557; 0.1098 0.6035 0.9027; 0.0819 0.8760 0.1159; 0.1581 0.8671 0.3747; 0.0882 0.8566 0.6220; 0.1604 0.8497 0.8681; 0.3991 0.1482 0.1521; 0.3528 0.1377 0.4072; 0.3886 0.1389 0.6563; 0.3483 0.1309 0.9060; 0.3358 0.4121 0.1242; 0.4060 0.3918 0.3761; 0.3271 0.3992 0.6236; 0.4089 0.3885 0.8856; 0.4050 0.6549 0.1339; 0.3484 0.6413 0.3885; 0.3971 0.6429 0.6380; 0.3565 0.6386 0.8900; 0.3322 0.9037 0.1262; 0.4098 0.8944 0.3809; 0.3372 0.8930 0.6294; 0.4165 0.8895 0.8819; 0.6509 0.1238 0.1481; 0.6006 0.1113 0.3978; 0.6381 0.1250 0.6464; 0.5971 0.1142 0.8962; 0.5900 0.3730 0.1325; 0.6620 0.3563 0.3758; 0.5764 0.3645 0.6256; 0.6650 0.3561 0.8731; 0.6586 0.6302 0.1278; 0.5932 0.6017 0.3754; 0.6467 0.6244 0.6378; 0.6028 0.6063 0.8796; 0.5888 0.8844 0.1487; 0.6602 0.8533 0.3892; 0.5982 0.8784 0.6433; 0.6799 0.8573 0.8971; 0.9072 0.1125 0.1318; 0.8507 0.1281 0.3811; 0.8902 0.1299 0.6332; 0.8456 0.1324 0.8785; 0.8404 0.3748 0.1209; 0.9064 0.3853 0.3685; 0.8225 0.3914 0.6179; 0.9148 0.3985 0.8649; 0.9113 0.6009 0.1833; 0.8357 0.6192 0.4190; 0.8980 0.6212 0.6624; 0.8584 0.6547 0.9198; 0.8358 0.8453 0.1439; 0.9028 0.8768 0.3962; 0.8556 0.8735 0.6735"}}, "run_times": ["tighter r²SCAN+rVV10 relaxations of the phases in our DFT code, 5 runs (95 atoms): 78 to 210 s each on 8 vCPUs (AMD EPYC, Intel Xeon).", "one route's r²SCAN+rVV10 relaxations and elastic bands in our DFT code, with starts and steps from PET-MAD, 5 runs (95 atoms): 745 to 1,988 s each on 8 vCPUs (AMD EPYC, Intel Xeon).", "a search for paths with PET-MAD, and its r²SCAN+rVV10 saddles in our DFT code, 2 runs (95 atoms): 1,056 to 1,687 s each on 16 vCPUs (AMD EPYC, Intel Xeon).", "r²SCAN+rVV10 single points in our DFT code, with a search for lower electronic states and Bader charges (95 atoms): 2,771 s on 8 vCPUs (Intel Xeon).", "the phases, bands and saddle relaxed again in r²SCAN, in our DFT code, with steps from PET-MAD (95 atoms): 3,229 s on 8 vCPUs (Intel Xeon).", "tighter r²SCAN relaxations of the phases in our DFT code (95 atoms): 388 s on 8 vCPUs (AMD EPYC).", "r²SCAN single points in our DFT code, with a search for lower electronic states (95 atoms): 1,295 s on 8 vCPUs (Intel Xeon).", "the phases, bands and saddle relaxed again in PBEsol, in our DFT code, with steps from PET-MAD (95 atoms): 1,572 s on 8 vCPUs (AMD EPYC).", "tighter PBEsol relaxations of the phases in our DFT code (95 atoms): 437 s on 8 vCPUs (Intel Xeon).", "PBEsol single points in our DFT code, with a search for lower electronic states (95 atoms): 244 s on 8 vCPUs (Intel Xeon).", "the phases, bands and saddle relaxed again in LDA, in our DFT code, with steps from PET-MAD (95 atoms): 2,297 s on 8 vCPUs (AMD EPYC).", "tighter LDA relaxations of the phases in our DFT code (95 atoms): 262 s on 8 vCPUs (Intel Xeon).", "LDA single points in our DFT code, with a search for lower electronic states (95 atoms): 255 s on 8 vCPUs (Intel Xeon).", "HSE06 single points in our DFT code, with a search for lower electronic states (95 atoms): 3,839 s on 16 vCPUs (AMD EPYC).", "r²SCAN+rVV10 single points in our DFT code, with a search for lower electronic states and Berry phases (95 atoms): 3,788 s on 8 vCPUs (Intel Xeon).", "r²SCAN single points in our DFT code, with a search for lower electronic states and Berry phases (95 atoms): 3,999 s on 8 vCPUs (Intel Xeon).", "PBEsol single points in our DFT code, with a search for lower electronic states and Berry phases (95 atoms): 688 s on 8 vCPUs (Intel Xeon).", "LDA single points in our DFT code, with a search for lower electronic states and Berry phases (95 atoms): 891 s on 8 vCPUs (Intel Xeon).", "r²SCAN+rVV10 single points in our DFT code, with a search for lower electronic states (95 atoms): 204 s on 8 vCPUs (Intel Xeon).", "HSE06 single points in our DFT code, with a search for lower electronic states (95 atoms): 109 s on one H100."]}